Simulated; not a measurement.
{"material": "A free film of polar orthorhombic (Pca2₁) ZrO2 with (011) faces, 12 layers of cations thick, at its crystal's own lattice, with 1 × (F⁻ added on the polarisation's positive face and O replaced by F on its negative one) in the cell", "series": ["A free film of polar orthorhombic (Pca2₁) ZrO2 with (011) faces, at its crystal's own lattice, with 1 × (F⁻ added on the polarisation's positive face and O replaced by F on its negative one) in the cell. What changes is the thickness.", "A free film of polar orthorhombic (Pca2₁) ZrO2 with (011) faces, 12 layers of cations thick, at its crystal's own lattice. What changes is what cancels the polarisation's bound charge.", "A free film of a compound in the phase polar orthorhombic (Pca2₁) with (011) faces, 12 layers of cations thick, at its crystal's own lattice, with 1 × (F⁻ added on the polarisation's positive face and O replaced by F on its negative one) in the cell. What changes is the compound."], "method": "Plane-wave PAW DFT in VASP 6.6.1, with static nuclei and a 600 eV cutoff, on a neutral periodic film of Zr24O47F2 with 14 Å of vacuum and a dipole correction. It was cut from the crystal's r²SCAN+rVV10 structure (indexed on a cell of 5.273, 5.062 and 5.085 Å at 90.0°, 90.0° and 90.0°), with a face of 5.273 × 7.175 Å at 90.0°. Energies are on a 2×1 k-mesh that is shifted off Γ. Levels are on a 2×2 one with Γ, which can miss a band's edge, and so are HSE06's energies, as differences from r²SCAN+rVV10's. One-shot HSE06 is HSE06's energy and levels on r²SCAN+rVV10's orbitals, without self-consistency. There is no vibrational energy, substrate or electrode. The learned potential PET-MAD, with an electrostatic term of ours, relaxed 768 arrangements of a face on 1 cut of the crystal, with the inside held, and then 30 whole films. With its steps, r²SCAN+rVV10 relaxed 2 structures, and this is the lowest that keeps the phase. The others ended +0.36 eV from it. No larger cell was searched, and no other phase unless the film fell into it. Every atom was free, with no symmetry. The other functionals' values are single points on that structure and on its crystal's. By our own marks, a film keeps its phase if at most a twentieth of its middle layers' bonds break, as few are new, and as vectors they lie within 0.35 Å of the crystal's on average. A bond that moves by over 1.2 Å counts as broken.", "known_errors": ["We have no measured energy for this sort of ending.", "The crystals' ionisation energies in HSE06, one-shot or self-consistent, against 9 from photoemission on oxides and GaN: 7% off on average (our mark is 10%), and 3 are too large in size; the changes between them are 71% off (mark 50%), and 24 of 27 go the right way. This missed our marks.", "A search with twice the effort, from another seed, found a lower form, by over 0.02 J/m², in 3 of 34 films with an ending or moved ions that keep their phase. The largest gain was 0.09 J/m², or 8% of their mean surface energy.", "The records give the forms so found, but a film with no such start may have missed as much.", "In PBEsol, Quantum ESPRESSO's energies for each area differ from VASP's by 1.1% on average, in 82 of our bare films.", "On average over the 319 of our bare ZrO2 films that had both, one-shot HSE06 differs from self-consistent HSE06 by 0.2% in the energy for each area, +0.05 eV (+0.6%) in the ionisation energy and +0.12 eV (+2.4%) in the gap."], "doubts": ["Some of these results are doubtful; see the notes after them."], "thickness_at_the_crystal's_density_nm": 2.15, "r²SCAN+rVV10_phase": "Of the 81 bonds that its middle has as cut, it has broken 0, and it has made 0 new. As vectors they lie 0.03 Å from the crystal's. The coordination there is 6.8. So it keeps its phase.", "energies": {"about": "The film's energy over that of its crystal and the gases, for the area of its two faces, so it's their mean. The cell takes up 2 HF and gives off 1 H2O, as free molecules at 0 K.", "surface_energy_J_per_m2": {"r²SCAN+rVV10": 1.125, "r²SCAN": 0.897, "PBEsol": 0.849, "LDA": 1.033, "one-shot HSE06": 0.823, "spread_as_percent_of_the_main_value": 27}, "the_compound's_usual_phase": "monoclinic (P2₁/c)", "the_film's_energy_over_that_phase's_crystal_and_the_gases_meV_per_cation": {"r²SCAN+rVV10": 256.2, "r²SCAN": 226.5, "PBEsol": 219.3, "LDA": 243.4, "one-shot HSE06": 224.3}, "its_own_crystal's_part_of_that_meV_per_cation": {"r²SCAN+rVV10": 34.8, "r²SCAN": 50.0, "PBEsol": 52.3, "LDA": 40.1, "one-shot HSE06": 62.4}, "energy_of_the_change_from_the_bare_film_eV": {"for": "each pair of charges", "r²SCAN+rVV10": -4.853, "r²SCAN": -4.744, "PBEsol": -4.457, "LDA": -4.763, "one-shot HSE06": -4.507, "methods_agree_on_the_sign": "yes"}}, "r²SCAN+rVV10_stress": {"about": "The film's stress beyond its crystal's, as the mean of its two faces. It's positive where a face would shrink, and x is along the cell's first axis.", "surface_stress_N_per_m": {"xx": -0.1, "yy": 3.7, "xy": 0.02}}, "r²SCAN+rVV10_polarisation": {"the_crystal's_bound_charge_by_formal_charges": "0.91 e on each face of the cell (39 μC/cm²), positive on the bottom", "opposite_charge_of_the_moved_ions_e": 1, "cations'_mean_shift_against_the_anions_along_x_y_and_the_normal_A": {"in_the_crystal": [0.0, 0.205, -0.204], "in_the_film's_middle": [-0.002, 0.203, -0.218]}, "about_that_shift": "The film's is the crystal's, plus the mean change in each middle cation's offset from the centre of the 8 anions that are its nearest in the unstrained crystal.", "that_shift_in_the_middle_along_the_crystal's_as_percent_of_it": 103}, "levels_eV": {"the_top's_vacuum_over_the_bottom's": {"r²SCAN+rVV10": -2.08, "r²SCAN": -2.09, "PBEsol": -1.92, "LDA": -1.91}, "about_the_edges": "Against the vacuum beside each face. The film's own edges are its last filled and first empty levels, wherever in the film they lie. The crystal's edges are those of the bulk, placed by the mean potential at the middle layers' cations, so they leave out surface states and confinement.", "the_film's_own_edges": {"r²SCAN+rVV10": {"top": {"ionisation_energy": 6.08, "electron_affinity": 2.27}, "bottom": {"ionisation_energy": 8.16, "electron_affinity": 4.36}, "gap": 3.81}, "one-shot HSE06": {"top": {"ionisation_energy": 6.82, "electron_affinity": 1.82}, "bottom": {"ionisation_energy": 8.91, "electron_affinity": 3.9}, "gap": 5.01}}, "the_crystal's_edges": {"r²SCAN+rVV10": {"top": {"ionisation_energy": 6.46, "electron_affinity": 2.08}, "bottom": {"ionisation_energy": 8.55, "electron_affinity": 4.16}, "gap": 4.38}, "one-shot HSE06": {"top": {"ionisation_energy": 7.21, "electron_affinity": 1.6}, "bottom": {"ionisation_energy": 9.29, "electron_affinity": 3.68}, "gap": 5.61}}, "change_in_the_crystal's_ionisation_energy_from_the_bare_film_as_the_faces'_mean": {"r²SCAN+rVV10": 1.03, "one-shot HSE06": 1.03, "methods_agree_on_the_sign": "yes"}}, "r²SCAN+rVV10_structure": {"about": "Coordinations are Hoppe's effective ones, with their weighted bond lengths. An anion's charge is Bader's, with its hydrogens'. A face's anions are those down to 1.2 Å under its outer layer of cations.", "space_group_within_0.05_A": "P1", "its_cut_leaves_two_like_faces": false, "the_crystal": {"coordination": 6.8, "bond_A": 2.148, "bader_charge_e": 2.68, "anions": ["4 O on 3 cations at 2.12 Å, -1.33 e", "4 O on 4 cations at 2.19 Å, -1.35 e"]}, "layers_of_cations_from_the_top": {"coordination": [5.2, 6.8, 6.7, 6.7, 6.8, 6.8, 6.7, 6.7, 6.7, 6.8, 6.5, 5.5], "bond_A": [2.088, 2.15, 2.145, 2.147, 2.148, 2.148, 2.148, 2.148, 2.149, 2.151, 2.142, 2.084], "bader_charge_e": [2.63, 2.7, 2.68, 2.68, 2.68, 2.68, 2.68, 2.68, 2.67, 2.68, 2.66, 2.65]}, "spacings_between_them_A": [1.622, 1.873, 1.769, 1.808, 1.785, 1.801, 1.776, 1.825, 1.741, 1.986, 1.4], "their_changes_from_the_crystal's_percent": [-9.6, 4.4, -1.4, 0.8, -0.5, 0.4, -1.0, 1.7, -2.9, 10.7, -21.9], "each_face's_anions_and_any_foreign_ones_inside": {"top": ["1 F on 2 cations at 2.21 Å, -0.79 e", "1 O on 2 cations at 2.03 Å, -1.27 e", "3 O on 3 cations at 2.13 Å, -1.32 e"], "bottom": ["1 F on 1 cation at 1.91 Å, -0.70 e", "1 O on 2 cations at 1.99 Å, -1.25 e", "3 O on 3 cations at 2.11 Å, -1.30 e"]}, "cell_A": [[5.273, 0.0, 0.0], [0.0, 7.175, 0.0], [0.0, 0.0, 36.2]], "fractional_positions": {"O": "0.4293 0.9699 0.8067; 0.2712 0.4935 0.7937; 0.7390 0.4534 0.7865; 0.1326 0.2035 0.7566; 0.2269 0.7454 0.7436; 0.6404 0.1391 0.7421; 0.7252 0.7129 0.7356; 0.3626 0.4585 0.7084; 0.8654 0.3928 0.6951; 0.2671 0.9976 0.6940; 0.7665 0.9586 0.6852; 0.1305 0.7114 0.6579; 0.6302 0.6370 0.6442; 0.2326 0.2498 0.6441; 0.7333 0.2139 0.6365; 0.3699 0.9609 0.6089; 0.8672 0.8913 0.5947; 0.2688 0.5006 0.5946; 0.7693 0.4635 0.5870; 0.1324 0.2115 0.5595; 0.6331 0.1417 0.5452; 0.2332 0.7523 0.5452; 0.7336 0.7140 0.5372; 0.3693 0.4626 0.5099; 0.8681 0.3924 0.4958; 0.2681 0.0031 0.4955; 0.7683 0.9654 0.4877; 0.1308 0.7130 0.4609; 0.6337 0.6449 0.4460; 0.2336 0.2546 0.4459; 0.7350 0.2152 0.4383; 0.3742 0.9625 0.4122; 0.2715 0.5086 0.3962; 0.8762 0.8918 0.3960; 0.7648 0.4678 0.3891; 0.1310 0.2160 0.3629; 0.6219 0.1314 0.3474; 0.2427 0.7609 0.3456; 0.7411 0.7170 0.3379; 0.8530 0.3762 0.3050; 0.3154 0.4712 0.3031; 0.2563 0.0186 0.2954; 0.7577 0.9718 0.2865; 0.6806 0.6186 0.2550; 0.1714 0.7367 0.2541; 0.2562 0.2528 0.2428; 0.7707 0.2411 0.2407", "F": "0.8830 0.8695 0.7905; 0.9943 0.9408 0.1933", "Zr": "0.4592 0.2301 0.7864; 0.5115 0.7146 0.7845; 0.0131 0.4843 0.7460; 0.9685 0.9666 0.7353; 0.4640 0.7324 0.6905; 0.5305 0.2269 0.6874; 0.0315 0.9905 0.6411; 0.9693 0.4721 0.6390; 0.4703 0.2411 0.5919; 0.5309 0.7234 0.5883; 0.0321 0.4920 0.5427; 0.9700 0.9748 0.5389; 0.4702 0.7426 0.4927; 0.5307 0.2254 0.4894; 0.0318 0.9934 0.4433; 0.9690 0.4767 0.4407; 0.4717 0.2396 0.3937; 0.5367 0.7330 0.3895; 0.0355 0.5042 0.3477; 0.9662 0.9869 0.3392; 0.4722 0.7497 0.2917; 0.5294 0.2321 0.2856; 0.0071 0.4743 0.2564; 0.0258 0.0198 0.2435"}}, "notes_on_the_results": {"doubts": ["The bare film that its change counts from is only metastable, 0.49 J/m² over one that has left the phase, in r²SCAN+rVV10."]}, "run_times": ["a crystal's r²SCAN+rVV10 relaxation in VASP, with steps from PET-MAD, 2 runs (12 atoms): 274 to 1,361 s each on 16 vCPUs (AMD EPYC).", "a search of the faces with the learned potential PET-MAD, 5 runs (72 to 73 atoms): 326 to 465 s each on 16 vCPUs (AMD EPYC, Intel Xeon).", "a film's r²SCAN+rVV10 relaxation in VASP, with steps from PET-MAD, 16 runs (72 to 73 atoms): 1,021 to 7,495 s each on 16 vCPUs (AMD EPYC, Intel Xeon).", "relaxations with the learned potential PET-MAD, 2 runs (72 to 73 atoms): 38 to 150 s each on 8 vCPUs (AMD EPYC, Intel Xeon).", "a film's single points in VASP, in r²SCAN+rVV10, r²SCAN, PBEsol and the LDA, with Bader's charges by critic2, 2 runs (72 to 73 atoms): 2,205 to 3,511 s each on 16 vCPUs (AMD EPYC, Intel Xeon).", "a film's one-shot HSE06 single point in VASP, after one in r²SCAN+rVV10, 2 runs (72 to 73 atoms): 1,326 to 1,669 s each on 32 vCPUs (AMD EPYC).", "a crystal's single points in VASP, in r²SCAN+rVV10, r²SCAN, PBEsol and the LDA, with Bader's charges by critic2 (12 atoms): 174 s on 8 vCPUs (AMD EPYC).", "a crystal's one-shot HSE06 single point in VASP, after one in r²SCAN+rVV10, 3 runs (12 atoms): 171 to 197 s each on 8 vCPUs (AMD EPYC).", "a crystal's single points in VASP, in r²SCAN+rVV10, r²SCAN, PBEsol and the LDA, with Bader's charges by critic2, 2 runs (12 atoms): 179 to 240 s each on 16 vCPUs (AMD EPYC).", "a molecule's r²SCAN+rVV10 relaxation in VASP, and its single points in the other functionals, 2 runs (2 to 3 atoms): 457 to 496 s each on 16 vCPUs (AMD EPYC)."]}